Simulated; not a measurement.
{"formula": "Hf3Ni4Bi2Sb2", "space_group": "I-42m", "property": "piezoelectric response", "method": {"name": "r²SCAN, from the Berry phases and stresses of strained cells, the Born charges and the vibrations at Γ, at 0 K", "program": "dft", "known_error": "In our tests of r²SCAN on three crystals like wurtzite, d₃₃ was 2 to 20% from the measured one, and a soft crystal's coefficients, or those whose electrons' and atoms' parts largely cancel, can be much further off."}, "notes": ["The coefficients are the independent ones of one domain, in Voigt's notation, with x along a and y in the plane of a and b. e is for a held strain, and d for a free crystal. Both change sign in the inverted crystal.", "The values leave out spin–orbit coupling.", "The remaining notes are on the crystal's structure and ground state.", "Without spin–orbit coupling, the gap in r²SCAN of a compound of Pb, Bi or Po can be far wider than the real one, as it is in PbTe and Bi₂Te₃."], "caution": "Some of these results are doubtful; see the notes after them.", "structure": {"cell": {"a": 6.09, "c": 12.142}, "sites": [["Hf", "2a", 0, 0, 0], ["Hf", "4d", 0, 0.5, 0.25], ["Ni", "8i", 0.2375, 0.2375, 0.1335], ["Bi", "4c", 0, 0.5, 0], ["Sb", "4e", 0, 0, 0.2618]], "relaxed_in": "r²SCAN", "starting_structure": "a calculated one from the Open Quantum Materials Database"}, "values": {"largest_longitudinal_e_C_per_m2": 0.05, "largest_longitudinal_d_pC_per_N": 0.4, "largest_shear_d_pC_per_N": 1.1, "size_of_hydrostatic_d_pC_per_N": 0.0, "largest_longitudinal_g_mV_m_per_N": 2.1, "largest_thickness_coupling_k2_percent": 0.0, "largest_shear_thickness_coupling_k2_percent": 0.0, "largest_clamped_film_e31f_C_per_m2": 0.07, "largest_harvesting_figure_GPa": 0.02, "e_C_per_m2": {"e14": -0.06, "e36": 0.0}, "d_pC_per_N": {"d14": -1.1, "d36": 0.0}, "elastic_constants_GPa": {"C11": 212, "C12": 69.6, "C13": 66.5, "C33": 202, "C44": 59.8, "C66": 67.6}}, "ground_state": {"method": "r²SCAN", "program": "dft", "energy_above_hull_meV_per_atom": 0, "magnetic_order": "none"}, "notes_on_the_results": {"notes": ["The longitudinal e is largest in size along (x, y, z) = (0.58, 0.58, 0.58), at −0.05 C/m². Of that, −0.03 comes from the electrons with the atoms held, and −0.02 from the atoms' shifts.", "A plate's most nearly longitudinal thickness vibration has a coupling k² of under 0.1%, however the plate is cut. A shear thickness vibration's k² is under 0.1% in any cut.", "In a film that its substrate holds in the plane, the transverse coefficient e₃₁,f, which is the charge on its faces for a stretch in the plane, is up to 0.07 C/m² in size, with the film's normal along (x, y, z) = (0.38, 0.80, 0.47). With that normal, e₃₁,f is +0.07 C/m² for a stretch along (x, y, z) = (−0.62, −0.15, 0.77), against 0.00 for one across that. Of the +0.07, +0.02 comes from the electrons with the atoms held, and +0.05 from the atoms' shifts. The harvesting figure e₃₁,f²/ε is under 0.1 GPa.", "In size, the largest longitudinal d is 0.4 pC/N, along (x, y, z) = (0.58, 0.58, 0.58). The largest voltage coefficient g of a plate with electrodes on its faces, which is d over the free crystal's permittivity, both along its normal, is 2.1 mV m/N, along (x, y, z) = (0.58, 0.58, 0.58). The largest shear coefficient of any cut is 1.1 pC/N in size, with the field along a, and the shear in the plane normal to the field. The crystal isn't polar, so an equal pressure on all sides gives no polarisation.", "No total e here reaches 0.1 C/m², and two programs' values can differ by 0.02 C/m², so e and the figures that follow from it are rough."]}, "run_times": {"this_property": ["r²SCAN DFPT Γ-point phonons, permittivity and Born charges with their ground state (11 atoms, 5×5×5 k-mesh, further k-points of its own for the field's response): 1.8 min on 16 vCPUs (Intel Xeon).", "r²SCAN single point with Berry-phase polarisation, 5 runs (11 atoms, 6×6×6 k-mesh): 32 to 88 s each on 4 vCPUs (Intel Xeon), summing to 4.7 min.", "Together these used 47 vCPU-minutes."]}}